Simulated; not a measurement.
{"formula": "Ba2CdGe2O7", "space_group": "P-42_1m", "property": "band gap", "method": {"name": "HSE06, without phonons or spin–orbit coupling, but for the values that name the coupling", "program": "dft", "known_error": "In our tests on crystals other than halides to which it gave 4 to 6 eV, HSE06 missed 14 measured band gaps by 0.4 eV on average, nearly always too narrow, and 28 edges of absorption by as much, either way."}, "values": {"band_gap_eV": 4.62, "gap_type": "indirect", "valence_top_at": "Z", "conduction_bottom_at": "Γ", "least_direct_gap_eV": 4.76, "least_direct_gap_at": "Γ", "band_gap_with_spin_orbit_eV": 4.61}, "structure": {"cell": {"a": 8.661, "c": 5.537}, "sites": [["Ba", "4e", 0.1656, 0.6656, 0.4935], ["Cd", "2a", 0, 0, 0], ["Ge", "4e", 0.3626, 0.8626, 0.0531], ["O", "2c", 0, 0.5, 0.8338], ["O", "4e", 0.3601, 0.8601, 0.7419], ["O", "8f", 0.0773, 0.1963, 0.7904]], "relaxed_in": "r²SCAN", "starting_structure": "a calculated one from the Materials Project"}, "ground_state": {"method": "r²SCAN", "program": "dft", "energy_above_hull_meV_per_atom": 0, "band_gap_eV": 3.51, "magnetic_order": "none"}, "notes_on_the_results": {"notes": ["The gap with spin–orbit coupling is HSE06's, less the 0.01 eV that the coupling takes from the gap in r²SCAN on this structure."]}, "run_times": {"this_property": ["HSE06 single point with band energies (24 atoms, 16 k-points, bands at 1 k-point): 33 s on 16 vCPUs (Intel Xeon).", "r²SCAN+SOC single point with band energies (24 atoms, 24 k-points, with a search for the band edges over many further k-points): 2.7 min on 16 vCPUs (Intel Xeon).", "Together these used 51 vCPU-minutes.", "Of these, the runs added for a study of the band edges with spin–orbit coupling (methods run: r²SCAN+SOC) used 43 vCPU-minutes.", "A calculation may also rest on runs that weren't added for it."]}}